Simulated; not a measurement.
{"formula": "Ba5Bi2OSe", "space_group": "P4/mmm", "property": "refractive index and optical absorption", "method": {"name": "r²SCAN with spin–orbit coupling, by independent particles, with the shift that would give HSE06's gap without the coupling, and without excitons, local fields or phonons", "program": "dft", "known_error": "In our tests it missed 15 measured gaps of compounds of Tl, Pb or Bi by 0.4 eV on average, mostly too low, and eight refractive indices were 4% too high."}, "notes": ["Each transition is smeared by 0.1 eV, which limits how well an onset is placed.", "The remaining notes are on the crystal's structure and ground state.", "The ground state's two gaps alone don't show whether spin–orbit coupling has inverted the bands.", "Without spin–orbit coupling, the gap in r²SCAN+rVV10 of a compound of Pb, Bi or Po can be far wider than the real one, as it is in PbTe and Bi₂Te₃.", "With spin–orbit coupling a gap in r²SCAN+rVV10 is usually too narrow, unless the bands are inverted, so it needn't be nearer the real one than the gap without."], "values": {"refractive_index_at_long_wavelengths": 2.96, "electronic_permittivity": 8.74, "refractive_index_at_589_nm": 3.0, "refractive_index_at_589_nm_by_polarisation": {"across c": 2.95, "along c": 3.09}, "birefringence_at_long_wavelengths": 0.12, "birefringence_at_589_nm": 0.144, "abbe_number": null, "onset_of_direct_absorption_at_1_per_μm_eV": 0.61, "onset_above_band_gap_eV": 0.12, "onset_of_direct_absorption_at_10_per_μm_eV": 1.63, "direct_absorption_at_589_nm_per_μm": 21, "efficiency_of_an_ideal_solar_cell_0.5_μm_thick_by_direct_absorption_percent": 13.1}, "structure": {"cell": {"a": 5.183, "c": 12.556}, "sites": [["Ba", "1a", 0, 0, 0], ["Ba", "2e", 0, 0.5, 0.5], ["Ba", "2h", 0.5, 0.5, 0.2504], ["Bi", "2g", 0, 0, 0.2909], ["O", "1d", 0.5, 0.5, 0.5], ["Se", "1c", 0.5, 0.5, 0]], "relaxed_in": "r²SCAN+rVV10", "starting_structure": "a calculated one from the Alexandria database"}, "ground_state": {"method": "r²SCAN+rVV10", "program": "dft", "energy_above_hull_meV_per_atom": 53, "magnetic_order": "none"}, "notes_on_the_results": {"notes": ["Every transition is moved up by 0.21 eV, which without the coupling would make the least direct gap 1.01 eV, as in HSE06. The coupling narrows r²SCAN's least direct gap by 0.52 eV, to 0.28 eV, which the shift makes 0.49 eV. It narrows r²SCAN's band gap by 0.52 eV, and the same change turns the 1.01 eV in HSE06 into 0.49 eV.", "Some polarisation reaches 1 per μm at 0.54 eV, and at 1.15 eV all of them do, a spread of 0.60 eV. By axis, it is first reached at 0.54 eV across c and 1.15 eV along c.", "Up to 7 eV, the mean ε₂, smoothed by 0.1 eV, has peaks of 5.8 at 2.2 eV and 8.0 at 4.5 eV.", "Light of 589 nm lies above the direct gap, so the index there is the real part of a complex one, which we haven't tested and which can change fast with the wavelength. The mean index doesn't rise from 656 nm to 486, where it is 3.10 and 2.68, so it has no Abbe number.", "Sunlight (AM1.5G) offers 66.8 mA/cm² above the band gap of 0.49 eV, of which a film 500 nm thick on a mirror, with no reflection at its front, absorbs 60.8. With only the radiative loss of a perfect absorber with that gap, a film's efficiency would be 13.1%.", "Without the coupling, by the same functional and shift, absorption would reach 1 per μm at 1.07 eV, which is 0.06 eV above its band gap of 1.01 eV; the spread between polarisations would be 0.58 eV; at 589 nm the absorption would be 18 per μm and the index 3.30; a film's efficiency would be 29.3%."]}, "run_times": {"this_property": ["r²SCAN single point, 2 runs (9 atoms): 12 s (32 k-points) and 20 s (100 k-points) on 4 vCPUs (Intel Xeon).", "r²SCAN single point with band energies, 2 runs (9 atoms, 72 k-points): 21 s (bands at 3 k-points) and 39 s (bands at 63 k-points) on 4 vCPUs (Intel Xeon).", "HSE06 single point with band energies (9 atoms, 64 k-points, bands at 1 k-point): 10 s on 16 vCPUs (AMD EPYC).", "r²SCAN+SOC single point with band energies (9 atoms, 64 k-points, with a search for the band edges over many further k-points): 20 s on 16 vCPUs (Intel Xeon).", "r²SCAN+SOC ground state and band symmetries (9 atoms, 72 k-points): 85 s on 16 vCPUs (Intel Xeon).", "r²SCAN+SOC single point with independent-particle optics (9 atoms, 128 k-points, 3,456-point k-mesh for the optics, 268 bands): 16 min on 16 vCPUs (Intel Xeon).", "r²SCAN single point with independent-particle optics (9 atoms, 128 k-points, 3,456-point k-mesh for the optics, 134 bands): 92 s on 16 vCPUs (Intel Xeon).", "r²SCAN single point with independent-particle optics (9 atoms, 100 k-points, 50-point k-mesh for the optics, 134 bands, k·p interpolation between the k-points): 2.1 min on 4 vCPUs (Intel Xeon).", "Together these used 5.4 vCPU-hours."]}}